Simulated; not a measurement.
{"formula": "Mg4PdGa3", "space_group": "Pmm2", "property": "Bader charges", "method": {"name": "r²SCAN, with Bader's analysis of the density", "program": "our DFT code", "known_error": "In our tests on over 100 crystals, our DFT code's and VASP's mean charges of an element differed by 0.01 e in the median, and by about 0.3 e at most, in perchlorates, where our DFT code's match a calculation with all the electrons."}, "notes": ["Sites are numbered by element in the order of the structure's list, and are given only where an element's atoms differ by 0.05 e or more.", "A Bader charge is not an oxidation state: in a salt it's usually smaller, and in an alloy it also counts how the atoms share the space.", "Our own script averages the atoms' charges, and gives any maximum of the density on a bond between two like atoms of a non-metal or metalloid to those atoms.", "Electrons between the atoms, as in an electride, count as an atom's unless the density has a maximum there."], "values": {"mean_charges_e": {"Mg": 1.53, "Pd": -2.0, "Ga": -1.37}, "charges_of_unlike_sites_e": {"Ga1": -1.29, "Ga2": -1.44, "Ga3": -1.39}, "mean_basin_volumes_Å3": {"Mg": 6.8, "Pd": 31.1, "Ga": 29.1}}, "structure": {"cell": {"a": 3.265, "b": 4.308, "c": 10.356}, "sites": [["Mg", "1a", 0, 0, 0], ["Mg", "1b", 0, 0.5, 0.3386], ["Mg", "1c", 0.5, 0, 0.5233], ["Mg", "1d", 0.5, 0.5, 0.8274], ["Pd", "1a", 0, 0, 0.7396], ["Ga", "1b", 0, 0.5, 0.6043], ["Ga", "1c", 0.5, 0, 0.247], ["Ga", "1d", 0.5, 0.5, 0.1011]], "relaxed_in": "r²SCAN", "starting_structure": "a calculated one from the Alexandria database"}, "ground_state": {"method": "r²SCAN", "program": "our DFT code", "energy_above_hull_meV_per_atom": 30, "magnetic_order": "none"}, "run_times": {"this_property": ["Our DFT code, r²SCAN single point with Bader charges (8 atoms, 648 k-points): 39 s on 4 vCPUs (AMD EPYC)."]}}